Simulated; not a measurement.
{"formula": "Ca3MgO", "space_group": "Pm-3m", "property": "plasma frequency and Fermi velocity", "method": {"name": "r²SCAN", "program": "The DFT code and BoltzTraP2 26.3.1", "known_error": "In our tests on 28 metals, its plasma frequencies missed the measured ones by 13% in the median and were mostly too high, most of all in the magnets Fe and FeSn, at 1.7 and 2.6 times the measured."}, "notes": ["BoltzTraP2 interpolated the bands from 168 irreducible k-points. The sums over the Fermi surface are at 300 K, without spin–orbit coupling. The plasma frequency is Drude's, unscreened. All electrons are taken to have one mean free path λ, which isn't calculated. Correlations that make electrons heavier are left out."], "values": {"plasma_frequency_eV": 3.96, "rms_fermi_velocity_1e5_m_per_s": 5.32, "resistivity_times_mean_free_path_1e-16_ohm_m2": 17.1}, "structure": {"cell": {"a": 4.959}, "sites": [["Ca", "3c", 0, 0.5, 0.5], ["Mg", "1a", 0, 0, 0], ["O", "1b", 0.5, 0.5, 0.5]], "relaxed_in": "r²SCAN", "starting_structure": "a calculated one from the Alexandria database"}, "ground_state": {"method": "r²SCAN", "program": "dft", "energy_above_hull_meV_per_atom": 84, "magnetic_order": "none"}, "notes_on_the_results": {"notes": ["On their own k-mesh, these sums have 0.52 states per eV and atom at the Fermi level."]}, "run_times": {"this_property": ["r²SCAN single point with band energies, 5 runs (5 atoms, 500 k-points): from 8 s (bands at 40 k-points) to 17 s (bands at 320 k-points) on 4 vCPUs (AMD EPYC), summing to 62 s.", "BoltzTraP2, band interpolation and Boltzmann transport, 3 runs (5 atoms, 3 bands): from 6 s (40 irreducible k-points) to 6 s (168 irreducible k-points) on 4 vCPUs (AMD EPYC), summing to 18 s.", "Together these used 5.3 vCPU-minutes."]}}